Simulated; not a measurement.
{"formula": "Sc4SnAsSe2", "space_group": "P2/m", "property": "optical response and colour of a metal", "method": {"name": "r²SCAN", "program": "dft", "known_error": "In our tests on 21 metals, its reflectance near 633 nm missed the measured one by 4 percentage points in the median, but by 19 to 28 in copper, TiN and AuAl₂, and in an earlier test by 38 in VN."}, "notes": ["The spectrum is that of independent particles, without local fields or spin–orbit coupling. The free electrons' damping isn't calculated, but taken as 0.1 eV. The transitions between bands are smeared by 0.1 eV, and their lifetimes, which would smooth peaks and dips, are left out.", "A reflectance is a flat surface's at normal incidence, and the colour is that of its mirror reflection in daylight. They and ε are means over polarisations. The film is free-standing and has that mean ε, and the sunlight is AM1.5G. The sphere is far smaller than the wavelength, and a value for a range is a mean over photon energy.", "The lowest plasmon is taken as the first energy at which ε₁ rises through zero with an ε₂ under 2, or under 5 if that zero is sharp. The strongest peak of energy loss can lie far higher. Over 8 eV ε₁ often grazes zero, so the plasmon can be many eV wide, and another zero could have counted. Its energy hasn't been tested against measurement."], "structure": {"cell": {"a": 6.856, "b": 3.929, "c": 6.858, "beta": 109.3}, "sites": [["Sc", "2m", 0.2604, 0, 0.7583], ["Sc", "2n", 0.2592, 0.5, 0.2513], ["Sn", "1a", 0, 0, 0], ["As", "1e", 0.5, 0.5, 0], ["Se", "1f", 0, 0.5, 0.5], ["Se", "1g", 0.5, 0, 0.5]], "relaxed_in": "r²SCAN", "starting_structure": "a calculated one from the Alexandria database"}, "values": {"unscreened_plasma_energy_of_free_electrons_eV": 3.56, "least_unscreened_plasma_energy_over_polarisations_eV": 3.49, "polarisation_of_plasmon_and_onset": "none, as they are those of the mean ε", "lowest_plasmon_eV": 17.2, "interband_onset_eV": null, "reflectance_percent": {"450 nm": 37, "550 nm": 38, "633 nm": 41, "650 nm": 41}, "permittivity_at_633_nm": {"ε1": 4.4, "ε2": 12}, "interband_ε2": {"0.5 eV": 8.3, "0.75 eV": 7.8, "1 eV": 10, "1.25 eV": 10, "1.5 eV": 13, "2 eV": 12, "3 eV": 9.4, "5 eV": 7.9}, "colour_CIELAB": {"L*": 68, "a*": 1, "b*": 1, "C*": 2}, "sunlight_absorbed_by_an_opaque_piece_percent": 58, "daylight_through_a_10_nm_film_percent": 38, "width_of_hyperbolic_range_eV": 0.0, "absorption_of_a_small_sphere_in_water_um2_per_um3": {"400 to 700 nm": 16, "700 to 1350 nm": 7.4}, "mean_interband_ε2_from_800_to_2500_nm": 9.8}, "ground_state": {"method": "r²SCAN", "program": "dft", "energy_above_hull_meV_per_atom": 52, "magnetic_order": "none"}, "notes_on_the_results": {"notes": ["The free electrons' plasma energy is 3.56 eV (3.6 at 29° from c, 3.6 along b and 3.5 at 48° from a). The mean ε₁ first rises through zero at 0.84 eV, but with an ε₂ of 11 that is too damped to count as a plasmon. The lowest zero that is sharp, or has little loss, is the plasmon at 17.20 eV.", "Up to 8 eV, the mean ε₂ of the transitions between bands has a local peak of 13 at 1.6 eV. It is already over 1 at 0.3 eV, the lowest energy that is looked at, so no onset is given. A clear window, in which it stays under 1 just above the plasmon, is looked for only where the plasmon lies under 5 eV.", "At 633 nm, depending on the polarisation, the reflectance runs from 39 to 43%, a contrast of 4 points.", "The absorption of a small sphere of it in water has no strong, clear peak between 0.5 and 5 eV, but rises to 47 μm² per μm³ by 5 eV. The sphere's plasmon needs ε₁ near −3.5 and a small ε₂.", "From 5.36 eV to 6.74 eV, ε₁ is negative for one polarisation and positive for another, and that is the widest of several such stretches. But to count as hyperbolic it has to be larger in size than ε₂ in both, and no such range is 0.05 eV wide. Within that stretch it comes nearest at 5.78 eV, where ε is −0.96 + 7.3i along b and 0.98 + 7.4i perpendicular to the ab plane."]}, "run_times": {"this_property": ["r²SCAN single point with independent-particle optics (8 atoms, 336 k-points, 84-point k-mesh for the optics, 124 bands, k·p interpolation between the k-points): 75 s on 4 vCPUs (AMD EPYC)."]}}